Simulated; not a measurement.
{"formula": "NaMoO(PO4)", "space_group": "C2/c", "property": "electric field gradients and quadrupole couplings", "method": {"name": "r²SCAN+U (U = 2.7 eV on Mo)", "program": "dft", "known_error": "In our tests on 74 crystals, none a known magnet or with a U, 83 quadrupole couplings lay typically 10% from the measured ones, but small ones can be far off, and in four salts with nearly degenerate d orbitals Fe's Mössbauer splittings were mostly 1.6 to 3 times too large."}, "notes": ["The gradients are for atoms at rest. Vzz is the tensor's principal value of largest size. A coupling is the size of eQVzz/h, for the isotope's tabulated quadrupole moment Q (Stone, IAEA, INDC(NDS)-0833, 2021). A site's number counts its element's sites in the structure's order.", "The gradients are those of the magnetic state, whose order, uneven filling of the orbitals or slight distortion can give a site a gradient or an asymmetry that the structure's symmetry forbids. Where it makes a site's atoms differ, the largest is given. An NQR line leaves out the hyperfine field of that order, which would split it.", "The remaining notes are on the crystal's structure and ground state.", "The gap in r²SCAN+U may be too narrow, but a U on Mo or W can also open a gap in a crystal that is really a metal.", "r²SCAN+U can choose the wrong magnetic order, or give one to a crystal that really has none."], "caution": "The crystal's structure or ground state is in some doubt; see the notes after the results.", "structure": {"cell": {"a": 6.71, "b": 8.644, "c": 7.256, "beta": 114.96}, "sites": [["Na", "4e", 0, 0.3313, 0.25], ["Mo", "4a", 0, 0, 0], ["P", "4e", 0, 0.6796, 0.25], ["O", "4e", 0, 0.0668, 0.25], ["O", "8f", 0.1021, 0.2201, 0.6357], ["O", "8f", 0.1754, 0.428, 0.9023]], "relaxed_in": "r²SCAN+U (U = 2.7 eV on Mo)", "starting_structure": "a calculated one from the Alexandria database"}, "values": {"sites": {"Na": {"Vzz_1e21_V_per_m2": 1.39, "asymmetry": 0.77, "Vzz_axis": "at 90° to its shortest bond (to O)", "isotope": "23Na", "quadrupole_coupling_size_MHz": 3.5, "highest_NQR_line_MHz": 1.91}, "Mo": {"Vzz_1e21_V_per_m2": -16.9, "asymmetry": 0.53, "isotope": "95Mo", "quadrupole_coupling_size_MHz": 9.0, "highest_NQR_line_MHz": 2.57}, "P": {"Vzz_1e21_V_per_m2": -0.42, "asymmetry": 0.68}, "O1": {"Vzz_1e21_V_per_m2": 1.09, "asymmetry": 0.04, "isotope": "17O", "quadrupole_coupling_size_MHz": 0.674, "highest_NQR_line_MHz": 0.202}, "O2": {"Vzz_1e21_V_per_m2": 9.74, "asymmetry": 0.31, "isotope": "17O", "quadrupole_coupling_size_MHz": 6.03, "highest_NQR_line_MHz": 1.78}, "O3": {"Vzz_1e21_V_per_m2": 10.3, "asymmetry": 0.21, "isotope": "17O", "quadrupole_coupling_size_MHz": 6.39, "highest_NQR_line_MHz": 1.9}}}, "ground_state": {"method": "r²SCAN+U", "program": "dft", "energy_above_hull_meV_per_atom": 0, "magnetic_order": "antiferromagnetic"}, "notes_on_the_results": {"notes": ["The remaining notes are on the crystal's structure and ground state.", "The electrons with a U may settle in several states, and this is the lowest that a search found in this cell."]}, "run_times": {"this_property": ["r²SCAN+U single point with electric field gradients (32 atoms, 120 k-points, spin-polarised): 22 s on 16 vCPUs (AMD EPYC)."]}}